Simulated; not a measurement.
{"formula": "HgNiCoF6", "space_group": "P-31c", "property": "magnetic ordering temperature, exchange couplings and magnons", "method": {"name": "r²SCAN+U (U = 2.4 eV on Ni and 2.3 eV on Co) fit to collinear orders' energies, with a classical Monte Carlo", "program": "The DFT code and UppASD 6.0.2", "known_error": "On oxides and fluorides with a U it was mostly too low, and came within a quarter of the measured ordering temperature for 7 of 9 in our first test but only 1 of 11 in a second, where it gave 0.1 to 2 times the measured one, and it was far too high for a ferromagnetic iodide."}, "notes": ["These values belong to the calculated collinear order, which may well not be the real one, and another order would have others.", "The couplings are from the energies of collinear orders, with the relaxed crystal held. 15 runs were made, in cells of up to 36 atoms. The k-meshes have 24 to 48 points.", "The Curie–Weiss temperature is much rougher than an ordering temperature, and can have the wrong sign where couplings compete.", "A coupling's neighbours are the number of such pairs that an atom of its first site has, on average.", "With a U the couplings and magnons may still be too strong. Classical spins order too low, which can hide that in the temperature.", "The values leave out spin–orbit coupling.", "The remaining notes are on the crystal's structure and ground state.", "In our tests on five chlorides and bromides, the gap in r²SCAN with a U was up to 1.5 eV too narrow. We have tested no fluoride, whose gap may be several eV too narrow.", "r²SCAN+U can choose the wrong magnetic order, or give one to a crystal that really has none."], "caution": "Some of these results are doubtful; see the notes after them.", "structure": {"cell": {"a": 5.308, "c": 9.676}, "sites": [["Hg", "2b", 0, 0, 0], ["Ni", "2c", "1/3", "2/3", 0.25], ["Co", "2d", "2/3", "1/3", 0.25], ["F", "12i", 0.0048, 0.3584, 0.1389]], "relaxed_in": "r²SCAN+U (U = 2.4 eV on Ni and 2.3 eV on Co)", "starting_structure": "a calculated one from the Alexandria database"}, "values": {"curie_temperature_K": null, "mean_field_temperature_K": null, "curie_weiss_temperature_K": -6.1, "model_keeps_the_order": null, "magnon_bandwidth_meV": null, "mean_spins_with_what_they_induce_μB": {"Ni": 2.0, "Co": 3.0}, "chief_couplings": [{"pair": "Ni–Co", "distance_Å": 3.06, "neighbours": 3, "spins": "opposed", "J_meV": -0.08}, {"pair": "Ni–Co", "distance_Å": 6.13, "neighbours": 3, "spins": "opposed", "J_meV": -0.16}, {"pair": "Ni–Co", "distance_Å": 7.18, "neighbours": 6, "spins": "opposed", "J_meV": -0.06}, {"pair": "Co–Co", "distance_Å": 5.31, "neighbours": 6, "spins": "parallel", "J_meV": -0.07}, {"pair": "Co–Co", "distance_Å": 5.73, "neighbours": 6, "spins": "parallel", "J_meV": -0.04}, {"pair": "Ni–Ni", "distance_Å": 5.73, "neighbours": 6, "spins": "parallel", "J_meV": -0.07}]}, "ground_state": {"method": "r²SCAN+U", "program": "dft", "energy_above_hull_meV_per_atom": 26, "magnetic_order": "ferrimagnetic", "kind_of_order_is_decided_in_this_method": false}, "notes_on_the_results": {"notes": ["They are fitted to E = −Σ J e·e over pairs of unit vectors, so a positive J favours parallel spins. There are 8 couplings, out to 7.2 Å, which take in those of longer bonds. Of the couplings, 2 are too small to tell from none, and taken as none. The fit has no separate term for one bond within that reach, at 7.18 Å, so its coupling is either missing or taken in by others. The fit misses the energies by 0.05 meV per spin, where those energies span 1.1 meV per spin. So large a misfit could hide weak couplings that matter, so the results are rough.", "All of one atom's couplings add up to: Ni +0.68, Co +0.40 meV. In such a sum each counts as positive where it favours this order. In the model, parallel spins lie 1.1 meV per spin above this order, with the structure held.", "Cooled in UppASD, the model ends in a spiral or canted state, 0.03 meV per spin below this order. That gain is 9.6% of the cooled state's energy. In that state the Ni–Co pairs at 3.06 Å that are opposed in this order have a mean cosine of +0.21, and the Co–Co pairs at 5.31 Å that are parallel in this order have a mean cosine of −0.40. The gain is under twice what the fit misses its own energies by, so it doesn't show which state is really lower.", "In a classical Monte Carlo (UppASD) the cooled state orders at 1.3 K, against 2.3 K in mean field. Since that state isn't the collinear order that was calculated, neither of its temperatures is given as a value. In a ferrimagnet the Curie–Weiss temperature describes only the susceptibility far above the transition, and says little about the transition itself.", "With the same couplings, quantum spins that all had one S would have mean-field and Curie–Weiss temperatures (S + 1)/S times as large as these classical ones. But the model's moments differ in size, and if the real spins do too, no such factor holds.", "The remaining notes are on the crystal's structure and ground state.", "The magnetic order is undecided, since the lowest states are too close to rank with confidence.", "The gap depends on the order: in r²SCAN+U and on the same k-points, another state, with opposed spins and no net moment, has a gap that is 0.05 eV wider."]}, "run_times": {"this_property": ["r²SCAN+U single point, 6 runs (18 atoms, 48 k-points, spin-polarised): 10 to 13 s each on 4 vCPUs (AMD EPYC), summing to 69 s.", "r²SCAN+U single point, 9 runs (36 atoms, 24 k-points, spin-polarised): 7 to 62 s each on 16 vCPUs, summing to 2.8 min.", "UppASD, classical Heisenberg Monte Carlo temperature scan with the model's ground state (4 spins and 42 couplings per cell, supercells of some thousands of spins): 34 s on 16 vCPUs (AMD EPYC).", "Together these used 58 vCPU-minutes."]}}